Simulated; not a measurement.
{"formula": "Rb3U3Ge2O13", "space_group": "P-62c", "property": "relaxed structure and formation energy", "method": {"name": "r²SCAN+U (U = 1 eV on uranium)", "program": "dft", "known_error": "On oxides and halides of Ce and uranium in our tests, it missed measured formation enthalpies by 0.04 eV per atom on average."}, "notes": ["A learned potential took the relaxation's first steps, and DFT finished it. No distortion of lower symmetry was looked for, except any that an order of spins or orbitals brings, so the crystal may be unstable against one.", "The values with spin–orbit coupling rest on a further run, with no atom moved and the spins started along c. All the others leave it out.", "The hull is built from a list of measured and predicted phases of these elements, in the same method. Most of those were relaxed by a learned potential and then loosely by DFT, which in a few left the potential's cell as it was.", "The energies of the metals with a U, and of O₂, F₂ and Cl₂, each have a shift that is fitted to measured formation enthalpies.", "A label such as O1 counts that element's sites, in the structure's order.", "The formation energy is relative to bcc Rb, uranium's fitted energy, diamond Ge and O₂'s fitted energy.", "Our list of phases has no other structure of this formula, so none was compared.", "The moments on uranium are the spins alone, without the orbital moment, which opposes the spin and is usually as large or larger. The real moments on uranium, and their order, may be quite different, or they may vanish.", "Uranium has no stable isotope, so this crystal is radioactive.", "The formation energy isn't corrected for spin–orbit coupling.", "In our tests on UO₂, CeO₂ and CeF₃, the gap in r²SCAN+U was about 1 to 3 eV too narrow (against the measured gaps in Chen and Kaltsoyannis, J. Phys. Chem. C 126, 11426, 2022; Lukens et al., Chemical Science, 2023; and Itoh et al., Journal of Luminescence, 2009).", "With spin–orbit coupling a gap in r²SCAN+U is usually too narrow, so it needn't be nearer the real one than the gap without.", "r²SCAN+U can choose the wrong magnetic order, or give one to a crystal that really has none."], "caution": "Some of these results are doubtful; see the notes after them.", "structure": {"cell": {"a": 9.844, "c": 8.46}, "sites": [["Rb", "6h", 0.4159, 0.028, 0.25], ["U", "6g", 0.7615, 0, 0], ["Ge", "4f", "1/3", "2/3", 0.043], ["O", "2c", "1/3", "2/3", 0.25], ["O", "6g", 0.1852, 0, 0], ["O", "6h", 0.0127, 0.7596, 0.25], ["O", "12i", 0.1776, 0.6875, 0.5222]], "relaxed_in": "r²SCAN+U (U = 1 eV on uranium)", "before_relaxation": {"source": "a measured one from the Crystallography Open Database", "space_group": "P-62c", "cell": {"a": 9.801, "c": 8.42}, "sites": [["Rb", "6h", 0.4163, 0.0281, 0.25], ["U", "6g", 0.7614, 0, 0], ["Ge", "4f", "1/3", "2/3", 0.0461], ["O", "2c", "1/3", "2/3", 0.25], ["O", "6g", 0.1842, 0, 0], ["O", "6h", 0.008, 0.7568, 0.25], ["O", "12i", 0.1762, 0.6861, 0.5183]]}}, "values": {"formation_energy_eV_per_atom": -2.82, "energy_above_hull_meV_per_atom": 0, "band_gap_eV": 2.45, "gap_is_direct": true, "least_direct_gap_eV": 2.45, "density_g_per_cm3": 6.19, "volume_Å3_per_atom": 16.9, "magnetic_order": "antiferromagnetic", "kind_of_order_is_decided_in_this_method": true, "net_moment_μB_per_formula_unit": 0.0, "band_gap_with_spin_orbit_eV": 2.06, "dimensions_of_bonding": 3, "is_polar": false, "nearest_neighbours_Å": {"Ge–O": 1.74, "U–O": 2.12, "Rb–O": 3.01}, "neighbours": {"Rb": "12 O at 3.01 to 3.50 Å [2 more O at 3.76 Å]", "U": "6 O (2 at 2.12, 2 at 2.13 and 2 at 2.21 Å) [UO₆ octahedron, angles 86 to 95°]", "Ge": "4 O (3 at 1.74 and 1 at 1.75 Å) [GeO₄ tetrahedron]", "O1": "2 Ge at 1.75 Å (180° apart) and 3 Rb at 3.23 Å", "O2": "2 U at 2.13 Å (145° apart) and 2 Rb at 3.01 Å", "O3": "2 U at 2.12 Å (173° apart) and 3 Rb (1 at 3.42, 1 at 3.48 and 1 at 3.50 Å)", "O4": "1 Ge at 1.74 Å, 1 U at 2.21 Å and 3 Rb (1 at 3.02, 1 at 3.17 and 1 at 3.48 Å)"}, "shortest_distances_of_other_pairs_Å": {"Ge–Ge": 3.5, "Rb–Ge": 3.67, "U–Ge": 3.85, "Rb–U": 3.93}, "lowest_mixture_of_other_formulas": [{"formula": "RbUO3", "space_group": "Pm-3m", "share_of_atoms": 0.714, "formation_energy_eV_per_atom": -3.158, "structure_is_from": "the Materials Project"}, {"formula": "GeO2", "space_group": "P4_2/mnm", "share_of_atoms": 0.286, "formation_energy_eV_per_atom": -1.917, "structure_is_from": "the Materials Project"}], "energy_above_that_mixture_meV_per_atom": -16}, "measured": ["Measured at an unlisted temperature: a = 9.801 Å and c = 8.420 Å (Lin et al., Inorganic Chemistry, 2008; COD 4305091). The relaxed volume is 1.4% larger. In the measured cell, the relaxed fractional coordinates put every atom within 0.04 Å of its measured place.", "Measured: volume 16.68 Å³/atom (293 K, diffraction)."], "notes_on_the_results": {"notes": ["Through its 6 O, U shares corners with 4 U (U–O–U 145 to 173°) and 2 Ge. Through its 4 O, Ge shares corners with 3 U and 1 Ge (Ge–O–Ge 180°). That count leaves out Rb.", "The relaxed crystal is itself among the listed phases, one from the Materials Project, and the Materials Project or the COD lists a sample in its space group.", "Occupations of the f shells' natural orbitals, out of 1 for each spin, with U = 1 eV on uranium: U, majority 1.00, 0.25, 0.20, 0.19, 0.08 × 2, 0.07 and minority 0.18, 0.16, 0.15, 0.08 × 2, 0.07, 0.00. These 5f orbitals are found without spin–orbit coupling, which would mix them, so the real states are combinations of them.", "The electrons with a U may settle in several states, and this is the lowest that a search found in this cell.", "The band gap is direct, at Γ. The valence bands are as high at L, to within 0.01 eV.", "Its band edges weren't searched for again with spin–orbit coupling, so its gap with that may be too wide."]}, "run_times": {"relaxation_and_ground_state": ["The learned potential PET-OMat, first guess at the structure, which DFT may not use (42 atoms): 9 s on 4 vCPUs (AMD EPYC).", "r²SCAN+U single point, 22 runs (spin-polarised): from 42 s (42 atoms, 3×3×3 k-mesh) to 7.3 min (42 atoms, 80 k-points) on 16 vCPUs, summing to 60 min.", "r²SCAN+U single point (42 atoms, 3×3×3 k-mesh, light settings): 79 s on 4 vCPUs (AMD EPYC).", "r²SCAN+U search for the lowest filling of the orbitals (42 atoms, 2×2×2 k-mesh, spin-polarised, light settings): 10 min on 4 vCPUs (AMD EPYC).", "r²SCAN+U search for the lowest filling of the orbitals (42 atoms, 2×2×2 k-mesh, spin-polarised, light settings): 48 s on 16 vCPUs (AMD EPYC).", "r²SCAN+U relaxation (42 atoms, 3×3×3 k-mesh, spin-polarised, 5 steps): 3.4 min on 16 vCPUs (AMD EPYC).", "r²SCAN+U single point with band energies, 3 runs (42 atoms, spin-polarised): from 1.9 min (12 k-points, bands at 12 k-points) to 10 min (80 k-points, bands at 86 k-points) on 16 vCPUs (AMD EPYC), summing to 23 min.", "r²SCAN+U+SOC single point with band energies (42 atoms, 12 k-points, bands at 12 k-points): 16 min on 16 vCPUs (AMD EPYC).", "Together these used 28 vCPU-hours."]}}